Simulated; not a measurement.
{"material": "ZnS with Mg on 16.7% of the cation sites, stress-free", "series": ["Wurtzites with 8 Mg on cation sites, in a cell of 48 formula units, stress-free: the host changes", "ZnS with n Mg on cation sites, in a cell of 48 formula units, stress-free: the number n changes", "ZnS with 8 X on cation sites, in a cell of 48 formula units, stress-free: the element X changes"], "method": "Plane-wave PAW DFT in our DFT code, with static nuclei, in a neutral periodic cell of 48 formula units, Zn40Mg8S48. Structures were searched with the learned potential PET-MAD, which also proposed the steps, and relaxed on r²SCAN+rVV10's forces at the k-point (¼, ¼, ¼). Values in r²SCAN, PBEsol and LDA are each relaxed again in that functional, on its own lattice, and HSE06's are single points on the r²SCAN+rVV10 structures. Energies, gaps and charges are taken on four k-points that include Γ, after a search for lower electronic states, which also tries spin in the main method, and in the others if the gap is narrow. A gap is between the last filled and the first empty level there, a defect's included. The smooth cutoff is centred at 570 eV, or 510 eV in HSE06. The cell's size and c/a are free, and it keeps its hexagonal shape. The cations are in one fixed quasi-random arrangement. Coordinations are Hoppe's effective ones, with their weighted bond lengths. The dopants' and vacancies' sites aren't searched again in the reversed state, so it can differ in energy. Uniform reversal is a climbing elastic band on which the columns of atoms along c are held in step. The atoms are otherwise free. A barrier is its top over the starting state. That top wasn't tested for a second unstable direction, so a lower way may lie beside it. The polarisation is half the charge that a reversal moves along c, by Berry phases. Those phases, and the images' and the reversed state's energies, are at (¼, ¼, ¼). The steepest slope is the field along c at which the band's own path would run downhill throughout. Nothing is relaxed in a field, so it only estimates the intrinsic coercive field. Real films switch by nuclei and moving walls, at lower fields. The free path holds no atoms, and its barrier depends on the cell's size. It was searched with PET-MAD, on which its way between the saddles rests. The other methods have only the saddle that is highest in the main one.", "known_errors": ["The checks against measurements give mean differences, for r²SCAN+rVV10 unless another method is named. Our marks were set beforehand. A value's is in brackets, and changes between compositions or stresses have to be within 50% of their size, with 80% going the right way.", "The polarisation, against the remanent one of AlScN, AlBN, AlYN, AlGdN, GaScN and ZnMgO films: 7% off on 15 values (mark 10%); the changes are 37% off; 6 of 6 go the right way. This met our marks.", "The steepest slope of a uniform reversal's energy against its polarisation, in stress-free cells, against alloy films' coercive fields: 4.0 times as large on 9 values (mark 50%). This missed our marks. In clamped AlScN it's 6 times. Films switch by nuclei and moving walls.", "That slope's relative changes, against those of coercive fields: the changes are 39% off; 12 of 14 go the right way. This met our marks.", "Barriers have no measured values. Other dopants weren't checked, nor the effects of vacancies.", "VASP's r²SCAN+rVV10 differs by 1% on 6 barriers (of 228 meV per formula unit on average).", "In undoped crystals, on 24 barriers (of 409 meV per formula unit on average), the differences from the RPA are 3% for r²SCAN+rVV10, 4% for r²SCAN, 8% for PBEsol, 4% for LDA and 2% for HSE06.", "The free path is searched twice, the second time harder, and the lower sound one is kept. ", "Our DFT code warns that the Berry phases' mesh is coarse, but 2×2×4 k-points changed 7 polarisations by 0.2% at most.", "Another quasi-random arrangement of the dopants changed 12 uniform barriers by 4% on average, and 19 meV per formula unit at most."], "starting_state": {"r²SCAN+rVV10": {"a_A": 3.828, "c_A": 6.265, "c_over_a": 1.637, "mean_u": 0.3748, "least_and_most_buckling_of_a_column_A": [0.7, 0.81], "volume_per_cation_site_A3": 39.75, "by_element": {"Zn": {"coordination": 4.0, "bond_A": 2.332, "bader_charge_e": 0.97}, "Mg": {"coordination": 4.0, "bond_A": 2.42, "bader_charge_e": 1.67}, "S": {"coordination": 4.0, "bond_A": 2.344, "bader_charge_e": -1.09}}}, "gap_eV": {"r²SCAN+rVV10": 2.95, "HSE06": 3.64}}, "uniform_reversal": {"by the layered hexagonal structure": {"motion": "Each buckled layer flattens, and buckles the other way.", "barrier_meV_per_formula_unit": {"r²SCAN+rVV10": 300.0, "r²SCAN": 302.2, "PBEsol": 286.7, "LDA": 303.0, "HSE06": 291.9}, "polarisation_uC_per_cm2": {"r²SCAN+rVV10": 62.6, "r²SCAN": 62.0, "PBEsol": 62.8, "LDA": 64.4}, "steepest_slope_as_a_field_there_and_back_MV_per_cm": {"r²SCAN+rVV10": [33.6, 33.5], "r²SCAN": [30.3, 30.5], "PBEsol": [34.6, 34.6], "LDA": [37.5, 37.4]}, "reversed_state's_energy_meV_per_formula_unit": {"r²SCAN+rVV10": 0.0, "r²SCAN": 0.0, "PBEsol": 0.1, "LDA": 0.1}, "r²SCAN+rVV10": {"anions'_mean_travel_against_the_cations_A": 1.568, "effective_charge_of_an_anion_over_that_travel_e": -1.98, "images": {"charge_switched_uC_per_cm2": [0.0, 2.7, 7.5, 16.8, 30.6, 46.3, 62.6, 78.8, 94.5, 108.4, 117.8, 122.5, 125.2], "energy_meV_per_formula_unit": [0.0, 15.0, 55.6, 119.8, 204.1, 274.0, 300.4, 274.3, 204.7, 120.6, 55.3, 14.9, 0.0], "largest_force_left_eV_per_A": 0.07}}, "top": {"r²SCAN+rVV10": {"a_A": 3.997, "c_A": 5.695, "c_over_a": 1.425, "mean_u": 0.5, "least_and_most_buckling_of_a_column_A": [0.0, 0.0], "volume_per_cation_site_A3": 39.4, "by_element": {"Zn": {"coordination": 3.4, "bond_A": 2.317, "bader_charge_e": 1.01}, "Mg": {"coordination": 4.4, "bond_A": 2.482, "bader_charge_e": 1.69}, "S": {"coordination": 3.5, "bond_A": 2.341, "bader_charge_e": -1.12}}}, "gap_eV": {"r²SCAN+rVV10": 2.02, "HSE06": 2.7}}}}, "lowest_free_path_found": {"search": "PET-MAD relaxed 10 paths, towards 1 reversed state. The one that was kept, by its r²SCAN+rVV10 top, began as the route by the layered hexagonal structure, taken by single columns. It has 23 high summits in PET-MAD, of which r²SCAN+rVV10 refined 3.", "barrier_meV_per_formula_unit": {"r²SCAN+rVV10": 78.9, "r²SCAN": 72.8, "PBEsol": 72.3, "LDA": 80.2, "HSE06": 66.9}, "r²SCAN+rVV10": {"barrier_eV_per_cell": 3.79, "barrier_over_the_lowest_uniform_one": 0.26, "columns_at_the_top": {"under a fifth of the way": 8, "on their way": 1, "over four fifths of the way": 15}}, "top": {"r²SCAN+rVV10": {"a_A": 3.856, "c_A": 6.311, "c_over_a": 1.636, "mean_u": 0.5378, "least_and_most_buckling_of_a_column_A": [-0.82, 0.83], "volume_per_cation_site_A3": 40.63, "by_element": {"Zn": {"coordination": 4.0, "bond_A": 2.33, "bader_charge_e": 0.98}, "Mg": {"coordination": 4.0, "bond_A": 2.421, "bader_charge_e": 1.68}, "S": {"coordination": 3.9, "bond_A": 2.343, "bader_charge_e": -1.09}}}, "gap_eV": {"r²SCAN+rVV10": 2.86, "HSE06": 3.55}}}, "changes": {"from": "ZnS, stress-free", "the barrier to uniform reversal by the layered hexagonal structure, in meV per formula unit": {"r²SCAN+rVV10": -49.7, "r²SCAN": -46.7, "PBEsol": -54.5, "LDA": -58.6, "HSE06": -43.2, "methods_agree_on_the_sign": "yes"}, "the barrier on the lowest free path found, in meV per formula unit": {"r²SCAN+rVV10": -8.9, "r²SCAN": -8.1, "PBEsol": -8.6, "LDA": -9.9, "HSE06": -6.8, "methods_agree_on_the_sign": "yes"}, "the polarisation that reverses by the layered hexagonal structure, in μC/cm²": {"r²SCAN+rVV10": -1.6, "r²SCAN": -1.5, "PBEsol": -1.6, "LDA": -1.7, "methods_agree_on_the_sign": "yes"}}, "r²SCAN+rVV10_structure_at_the_top_by_the_layered_hexagonal_structure": {"cell_A": [[11.992, 0.0, 0.0], [0.0, 13.847, 0.0], [0.0, 0.0, 11.389]], "fractional_positions": {"Zn": "0.0049 0.0012 0.9655; 0.1676 0.2491 0.9630; 0.0019 0.1644 0.2166; 0.1672 0.4129 0.2333; 0.9929 0.9998 0.4715; 0.1603 0.2484 0.4740; 0.9955 0.1694 0.7208; 0.1602 0.4136 0.7048; 0.0050 0.4993 0.9791; 0.1672 0.7524 0.9653; 0.0053 0.6707 0.2146; 0.1648 0.9199 0.2305; 0.9950 0.5012 0.4592; 0.1619 0.7504 0.4711; 0.9976 0.6656 0.7234; 0.1618 0.9190 0.7070; 0.3294 0.0014 0.9674; 0.4949 0.2511 0.9527; 0.3311 0.1691 0.2326; 0.4958 0.4066 0.2219; 0.5066 0.2476 0.4855; 0.3299 0.1625 0.7067; 0.3305 0.4972 0.9645; 0.4975 0.7494 0.9799; 0.4979 0.9240 0.2164; 0.5057 0.7528 0.4578; 0.5032 0.9162 0.7200; 0.8362 0.2542 0.9794; 0.6645 0.1644 0.2027; 0.6721 0.9999 0.4691; 0.8315 0.2473 0.4561; 0.6720 0.1659 0.7339; 0.8354 0.4192 0.7198; 0.6650 0.5003 0.9795; 0.8373 0.7463 0.9777; 0.8368 0.9185 0.2032; 0.6698 0.4992 0.4591; 0.8351 0.7507 0.4585; 0.6732 0.6697 0.7200; 0.8355 0.9153 0.7335", "Mg": "0.3343 0.0006 0.4700; 0.5036 0.4160 0.7162; 0.3315 0.6654 0.2235; 0.3335 0.4983 0.4743; 0.3334 0.6697 0.7144; 0.6658 0.9999 0.9671; 0.8341 0.4154 0.2172; 0.6666 0.6680 0.2175", "S": "0.0007 0.0015 0.2169; 0.1646 0.2486 0.2139; 0.9976 0.1648 0.4731; 0.1554 0.4127 0.4675; 0.9977 0.0029 0.7202; 0.1656 0.2481 0.7232; 0.9985 0.1678 0.9644; 0.1684 0.4149 0.9707; 0.0087 0.5058 0.2170; 0.1641 0.7565 0.2128; 0.9994 0.6651 0.4741; 0.1565 0.9149 0.4682; 0.9992 0.4992 0.7213; 0.1597 0.7547 0.7236; 0.0022 0.6649 0.9639; 0.1684 0.9184 0.9693; 0.3315 0.0029 0.2339; 0.4991 0.2452 0.2178; 0.3324 0.1771 0.4691; 0.5107 0.4127 0.4839; 0.3324 0.9968 0.7036; 0.5000 0.2392 0.7204; 0.3326 0.1647 0.9702; 0.4972 0.4181 0.9542; 0.3351 0.4914 0.2340; 0.4973 0.7603 0.2171; 0.3339 0.6758 0.4682; 0.5111 0.9162 0.4728; 0.3243 0.4968 0.7048; 0.5097 0.7509 0.7206; 0.3323 0.6626 0.9698; 0.4890 0.9144 0.9636; 0.6673 0.9988 0.2027; 0.8337 0.2406 0.2216; 0.6679 0.1626 0.4676; 0.8330 0.4151 0.4548; 0.6701 0.0001 0.7335; 0.8317 0.2549 0.7139; 0.6671 0.1769 0.9690; 0.8355 0.4194 0.9822; 0.6542 0.4938 0.2133; 0.8422 0.7537 0.2223; 0.6686 0.6646 0.4556; 0.8318 0.9159 0.4673; 0.6766 0.5065 0.7253; 0.8350 0.7518 0.7139; 0.6675 0.6683 0.9819; 0.8426 0.9117 0.9694"}}, "run_times": ["one route's r²SCAN+rVV10 relaxations and elastic bands in our DFT code, with starts and steps from PET-MAD (96 atoms): 992 s on 8 vCPUs (AMD EPYC 9755).", "a search for paths with PET-MAD, and its r²SCAN+rVV10 saddles in our DFT code, 2 runs (96 atoms): 1,963 to 5,197 s each on 16 vCPUs (AMD EPYC 9755, Intel Xeon 6975P-C).", "r²SCAN+rVV10 single points in our DFT code, with a search for lower electronic states and Bader charges (96 atoms): 1,283 s on 8 vCPUs (AMD EPYC 9755).", "the phases, bands and saddle relaxed again in r²SCAN, in our DFT code, with steps from PET-MAD (96 atoms): 1,847 s on 8 vCPUs (AMD EPYC 9755).", "r²SCAN single points in our DFT code, with a search for lower electronic states (96 atoms): 219 s on 8 vCPUs (AMD EPYC 9755).", "the phases, bands and saddle relaxed again in PBEsol, in our DFT code, with steps from PET-MAD (96 atoms): 735 s on 8 vCPUs (AMD EPYC 9755).", "PBEsol single points in our DFT code, with a search for lower electronic states (96 atoms): 125 s on 8 vCPUs (AMD EPYC 9755).", "the phases, bands and saddle relaxed again in LDA, in our DFT code, with steps from PET-MAD (96 atoms): 1,026 s on 8 vCPUs (AMD EPYC 9755).", "LDA single points in our DFT code, with a search for lower electronic states (96 atoms): 129 s on 8 vCPUs (AMD EPYC 9755).", "HSE06 single points in our DFT code, with a search for lower electronic states (96 atoms): 71 s on one H100.", "r²SCAN+rVV10 single points in our DFT code, with a search for lower electronic states and Berry phases (96 atoms): 337 s on 8 vCPUs (AMD EPYC 9755).", "r²SCAN single points in our DFT code, with a search for lower electronic states and Berry phases (96 atoms): 339 s on 8 vCPUs (AMD EPYC 9755).", "PBEsol single points in our DFT code, with a search for lower electronic states and Berry phases (96 atoms): 303 s on 8 vCPUs (AMD EPYC 9755).", "LDA single points in our DFT code, with a search for lower electronic states and Berry phases (96 atoms): 202 s on 8 vCPUs (AMD EPYC 9755)."]}